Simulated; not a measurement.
{"formula": "Sr(N3)2", "space_group": "Fddd", "property": "the electronic and static permittivities, Born charges and optical vibrations at Γ", "method": {"name": "the dielectric response, starting from the crystal as relaxed in B3LYP", "program": "our DFT code", "run_in": "B3LYP", "as_run": ["Our DFT code calculated the response to a field and the vibrations at Γ by perturbation theory in B3LYP, for the relaxed crystal. The force constants come from a coarser k-mesh than usual, and are corrected by the change that r²SCAN shows between the two."], "by_quantity": ["birefringence: B3LYP, of the electrons alone, at long wavelengths; in size", "refractive index: B3LYP, of the electrons alone, at long wavelengths"], "in_general": "Perturbation theory gives the electronic permittivity and, except in most magnets, the Born charges. Where it can't take the ground state's functional, another stands in. Harmonic vibrations give the ions' part. Against measurements, r²SCAN's electronic permittivity was typically 5% off (HSE06's 2%), at worst 31% high or 66% low, and the top frequency 3%. Across 120 crystals, r²SCAN's static permittivity was typically 4% off below 20, and 21% above. Our DFT code gives the electrons' response and force constants. A repeat uses VASP. Our own scripts take slopes where runs give only forces or Berry phases, impose symmetry and sum rules, find the modes, and apply Gonze and Lee's formulas."}, "notes": ["Our DFT code calculated the response to a field and the vibrations at Γ by perturbation theory in B3LYP, for the relaxed crystal. The force constants come from a coarser k-mesh than usual, and are corrected by the change that r²SCAN shows between the two."], "structure": {"origin_choice": 2, "cell": {"a": 6.168, "b": 11.643, "c": 12.217}, "sites": [["Sr", "8a", 0.125, 0.125, 0.125], ["N", "16g", 0.125, 0.125, 0.499], ["N", "32h", 0.0223, 0.3122, 1.0002]], "relaxed_in": "B3LYP", "starting_structure": "a measured one from the Crystallography Open Database"}, "values": {"electronic_permittivity": 2.7, "static_permittivity": 6.6, "refractive_index": 1.643, "birefringence": 0.353, "lowest_optical_vibration_at_Γ_in_cm⁻¹": 71, "highest_vibration_at_Γ_without_the_longitudinal_shift_in_cm⁻¹": 2174, "highest_vibration_at_Γ_with_the_longitudinal_shift_in_cm⁻¹": 2253}, "notes_on_the_results": {"notes": ["Electronic permittivity ε∞, with the ions held: 3.25 along a, 2.74 along b and 2.10 along c, with a mean of 2.70. Well below the gap and above the vibrations, the mean gives a refractive index of 1.643, and the birefringence is 0.353.", "Born charges in e, as means over directions: Sr +2.75 (principal values +2.28, +2.74 and +3.23), N1 +1.33 (principal values −0.01, +0.05 and +3.95), N2 −1.35 (principal values −2.86, −0.75 and −0.44).", "Static permittivity, with the ions free and the cell held: 8.41 along a, 6.55 along b and 4.90 along c, with a mean of 6.62. Of the 3.92 that the ions add to the mean, 1.62 comes from the vibration at 162 cm⁻¹ (kinetic energy 52% N and 48% Sr), 1.05 from that at 146 cm⁻¹ (60% N and 40% Sr) and 0.86 from that at 135 cm⁻¹ (52% N and 48% Sr). The polar vibrations' mean frequency, weighted by what each adds and taken over inverse squares, is 155 cm⁻¹.", "Optical vibrations at Γ, without the longitudinal shift, run from 71 to 2174 cm⁻¹, and number 39. The lowest one's kinetic energy is 100% N, and the highest one's 100% N. With the field that a long polar wave brings, the highest frequency in any direction is 2253 cm⁻¹."]}, "run_times": {"this_calculation": ["Our DFT code, B3LYP DFPT Γ-point phonons with their ground state (14 atoms, 3×3×3 k-mesh): 5.9 min on 16 vCPUs (AMD EPYC).", "Our DFT code, r²SCAN DFPT Γ-point phonons with their ground state, 2 runs (14 atoms): 10 s (3×3×3 k-mesh) and 26 s (45 k-points) on 16 vCPUs.", "Our DFT code, B3LYP single point (14 atoms, 3×3×3 k-mesh): 11 s on 16 vCPUs (Intel Xeon).", "Our DFT code, B3LYP DFPT permittivity and Born charges with their ground state (14 atoms, 3×3×3 k-mesh): 4.5 min on 16 vCPUs (Intel Xeon).", "Together these used 3.0 vCPU-hours."]}}